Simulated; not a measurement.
{"step": "Al(CH3)3Cl* → Al(CH3)2Cl* + CH3*", "face": "CoAl(110)", "about": "Part of a network of reactions for the thermal atomic layer deposition of CoAl on itself. The slab was cut from the crystal at rev-vdW-DF2's lattice (a = 2.839 Å), and is 6.2 Å thick, with its lowest 50% of atoms held and Al and Co outermost. It's the face that NiAl and RhAl have lowest in rev-vdW-DF2, and its surface energy is 5% above that of CoAl's own lowest, (210), at the middle of the film's range of chemical potentials. In rev-vdW-DF2's tests of this slab with Cl, CO and an adatom, a finer k-mesh than the energies' moved an energy of adsorption by up to 0.02 eV (0.8%), a wider cell (where the site was the same) by 0.006 eV (0.3%), and more held layers by 0.04 eV (1.9%), where the percentages are of those energies' mean size. The clean slab has no moment in rev-vdW-DF2, but r²SCAN+rVV10 has a magnetic state that is 41 meV an atom lower, which isn't used.", "method": "Plane-wave PAW DFT in our DFT code. rev-vdW-DF2 made the structures and vibrations, from starts that learned potentials proposed, and r²SCAN+rVV10, optB88-vdW and RPBE are single points on those structures. optB88-vdW is close kin to rev-vdW-DF2, so their agreement shows little, and RPBE has no dispersion, so it binds large fragments too weakly. A star marks what is adsorbed. Each fragment is alone in its cell on a clean face, where a film that grows is crowded and rough. Energies are electronic, with no zero-point energy unless they say so. The slab is Al32Co32, with its lowest 32 atoms held, in a cell of 0.91 nm² by 25 Å, with a dipole correction. Its k-mesh is 2×2 shifted for structures and 3×3 shifted for energies, which are extrapolated from a Gaussian smearing of 0.2 eV. Each energy had a search for lower electronic states. rev-vdW-DF2's also tested for a magnet, and the other methods have spin only where it found one. Wavenumbers are with the slab held still, so by the reduced mass the stretch of a bond to one of its atoms is too low, by up to about half where that atom is much the lighter. Reactants and products are each at their lowest found, and apart, from runs that aren't among those timed here. For a metal complex that any cycle doses, a whole silane, H2, O2, O3 and N2O, that is only among the forms in which it lands from the gas. Atoms count as bonded within 1.22 times the sum of their covalent radii plus 0.1 Å, and hollows of different stacking aren't told apart.", "search": "The learned potential PET-MAD began 18 scans and 40 guesses with the bonds half made, and refined the lowest, which it also tried at 24 other places. Another learned potential climbed from 32 copies of the lowest tops. A second search began from a low pose of Al(CH3)3Cl* that DFT had relaxed. DFT tried 3 of the lowest paths, and a lower one may exist. Moves between sites and conformers are taken to be faster than the step. One calculator jumped between all these structures, which is the likely cause of any warning on its trajectory's energy.", "known_errors": ["Against 15 barriers of small molecules on Ru, Rh, Ir and NiAl, derived from measurements (three are those of functionals that match molecular beams, one of them RPBE), the mean absolute error was 0.41 eV (46% of the mean size) in rev-vdW-DF2, 0.50 (55%) in r²SCAN+rVV10, 0.35 (39%) in optB88-vdW and 0.16 (18%) in RPBE. On average rev-vdW-DF2 put the 7 from the gas 0.56 eV (77%) too low, the 5 splittings on the surface 0.29 eV (31%) too low and the 3 recombinations 0.28 eV (22%) too high. In rev-vdW-DF2, 29 differences between them of over 0.2 eV (0.87 on average) were 58% off, and 86% had the right sign. So rev-vdW-DF2 missed our pass mark (0.2 eV and 25%, with differences under 50% off and 85% right in sign). RPBE met it. Trends between faces are barely tested. No measured case had a halogen, a precursor or a large ligand, or was on Mo or a silicide.", "In all 26 whole reactions that were checked against tabulated enthalpies (of metal halides, carbonyls and RuO₄), all four methods put the way from the gaseous precursor to the film too far uphill, by a mean 1.6 to 1.9 eV a molecule (47% to 57% of the mean size). Their spread doesn't show this error, and how it's shared among the steps is unknown.", "A random 162 steps were searched again on PET-MAD alone, about three times as hard and from another seed. In rev-vdW-DF2 its top was over 0.1 eV lower (about 14% of a typical barrier) in 24, and that much higher in 11. Only 10 of the lower ones were converged saddles that lead to the products, and those were at most 0.5 eV lower.", "As a test of the program alone, VASP made r²SCAN+rVV10 single points on the same structures for 1099 steps of smaller fragments without spin. Its barriers differed from our DFT code's by a mean 0.004 eV (0.6% of their mean size), and by at most 0.03."], "outcome": "On the lowest proposed path DFT found no saddle, and its start relaxed straight to the products. The top is no stationary point: DFT relaxed it with its reacting coordinates held where PET-MAD's path was highest, and with springs on any other bond within the adsorbate that was about to part.", "top_above_the_reactants_eV": {"rev-vdW-DF2": 0.28, "r²SCAN+rVV10": 0.09, "optB88-vdW": 0.42, "RPBE": 0.66, "range": "0.57 eV, 157% of their mean size (0.33 eV without RPBE)"}, "reaction_energy_eV": {"rev-vdW-DF2": -1.09, "r²SCAN+rVV10": -1.18, "optB88-vdW": -0.93, "RPBE": -0.81, "range": "0.37 eV, 37% of their mean size (0.25 eV without RPBE)", "signs": "agree"}, "rates": {"about": "By transition-state theory, at kT/h over the highest in free energy of the top and the two sides, with no tunnelling, diffusion or count of equivalent paths. Where two fragments meet, a constant is per site, and is to be multiplied by both coverages. The adsorbate's atoms vibrate harmonically on a rigid slab, with imaginary modes and those under 50 cm⁻¹ raised to that, which understates the entropy of what is loosely bound.", "°C": [200, 300, 400], "forward": {"rev-vdW-DF2_zero_point_change_to_the_top_eV": -0.04, "rev-vdW-DF2_prefactor_over_the_top_at_300_°C_per_s": "2.1e+10", "log10_rate_constant_per_s": {"rev-vdW-DF2": [7.8, 8.2, 8.5], "r²SCAN+rVV10": [9.8, 9.8, 9.9], "optB88-vdW": [6.3, 6.9, 7.4], "RPBE": [3.7, 4.8, 5.6], "range": [6.1, 5.0, 4.3], "range_without_RPBE": [3.5, 2.9, 2.5]}}, "backward": {"rev-vdW-DF2_zero_point_change_to_the_top_eV": -0.01, "rev-vdW-DF2_prefactor_over_the_top_at_300_°C_per_s": "1.5e+11", "log10_rate_constant_per_s": {"rev-vdW-DF2": [-3.2, -0.7, 1.0], "r²SCAN+rVV10": [-2.2, 0.1, 1.7], "optB88-vdW": [-3.1, -0.7, 1.0], "RPBE": [-4.4, -1.7, 0.2], "range": [2.2, 1.8, 1.5], "range_without_RPBE": [1.0, 0.8, 0.7]}}}, "in_rev-vdW-DF2": {"apart": {"Al(CH3)3Cl*": "H to 1 Co; Cl to 1 Co", "Al(CH3)2Cl*": "Al to 2 Al and 2 Co; Cl to 1 Co", "CH3*": "C to 1 Al and 2 Co"}, "along_the_path": {"top": {"eV_against_the_top_on_the_structures_mesh": 0.0, "parting_Al1–C2_Å": 2.26, "bonded": "Al to 1 Al; C to 1 Al and 1 Co; H to 1 Co (×2); Cl to 1 Co"}, "after": {"eV_against_the_top_on_the_structures_mesh": -1.59, "parting_Al1–C2_Å": 3.6, "bonded": "Al to 2 Al and 2 Co; C to 1 Al and 2 Co; C to 2 Co; H to 1 Co; Cl to 1 Al and 2 Co"}}, "at_the_top": {"bonds_to_the_slab_Å": {"Al1–Al(s)": [2.84], "C2–Al(s)": [2.2], "C2–Co(s)": [2.21], "H5–Co(s)": [1.62], "H9–Co(s)": [1.79], "Cl14–Co(s)": [2.32]}, "own_bonds_Å": {"Al1–C2": 2.26, "C2–H5": 1.23, "Al1–C6": 1.97, "C6–H9": 1.15, "Al1–C10": 1.97, "Al1–Cl14": 2.27}, "bader_charge_e": -0.81, "bader_charges_e": {"Al1": 2.27, "C2": -0.92, "C6": -0.75, "C10": -0.69, "Cl14": -0.74}, "work_function_eV": {"clean": 5.0, "with_it": 4.59}, "d_band_centre_of_the_bonded_atoms_when_clean_eV": -0.72, "largest_move_of_a_slab_atom_Å": 0.16, "wavenumbers_cm-1": "4 65 77 118 126 143 154 167 192 216 227 306 314 330 346 405 561 575 599 609 663 671 710 842 1189 1219 1238 1275 1327 1398 1404 1409 1621 1644 2344 2838 2913 2925 2957 2982 2996 3000", "structure_Å": "Al1 0.00 0.00 2.64; C2 1.92 -0.79 1.77; H3 1.84 -1.72 2.36; H4 2.16 0.03 2.48; H5 3.11 -0.96 1.48; C6 -0.06 1.95 2.41; H7 0.81 2.34 2.97; H8 -0.98 2.34 2.88; H9 0.05 2.61 1.47; C10 0.34 -0.65 4.47; H11 -0.48 -0.32 5.13; H12 1.28 -0.26 4.89; H13 0.38 -1.75 4.52; Cl14 -2.03 -0.92 2.24; Al(s) 0.67 -0.67 -0.03; Co(s) 3.07 -0.74 -0.12; Co(s) -0.14 1.69 -0.05; Co(s) -1.82 -0.71 -0.07"}}, "notes": ["Past the top further bonds part, to give Al(CH3)* + 2 CH3* + Cl*, so the path doesn't end at the equation's products, and any backward rate follows only from detailed balance."], "run_times": ["a search for a fragment's poses with the learned potential PET-MAD (78 atoms): 296 s on 16 vCPUs (AMD EPYC).", "a search for a step's saddles with the learned potential PET-MAD, 2 runs (78 atoms): 1,068 to 2,511 s each on 16 vCPUs (AMD EPYC, Intel Xeon).", "rev-vdW-DF2 search for a saddle and its ends in our DFT code, with the learned potential PET-MAD choosing the steps, 3 runs (78 atoms): 319 to 2,473 s each on 16 vCPUs (AMD EPYC, Intel Xeon).", "rev-vdW-DF2 relaxation of a slab in our DFT code (64 atoms): 17 s on 16 vCPUs (AMD EPYC).", "rev-vdW-DF2 single point on a slab in our DFT code, with a search for lower electronic states, 3 runs (64 to 78 atoms): 11 to 260 s each on 16 vCPUs (AMD EPYC).", "r²SCAN+rVV10 single point on a slab in our DFT code, with a search for lower electronic states, 2 runs (64 to 78 atoms): 66 to 96 s each on 16 vCPUs (AMD EPYC).", "optB88-vdW single point on a slab in our DFT code, with a search for lower electronic states, 2 runs (64 to 78 atoms): 23 to 31 s each on 16 vCPUs (AMD EPYC).", "RPBE single point on a slab in our DFT code, with a search for lower electronic states, 2 runs (64 to 78 atoms): 18 to 31 s each on 16 vCPUs (AMD EPYC).", "searches for saddles and their ends with a learned potential, and not DFT (78 atoms): 41 s on one shared H100.", "rev-vdW-DF2 force constants of an adsorbate by finite differences in our DFT code, 3 runs (78 atoms): 172 to 316 s each on 16 vCPUs (AMD EPYC)."]}